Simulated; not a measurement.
{"formula": "NiGeO3", "space_group": "R-3", "property": "Bader charges", "method": {"name": "r²SCAN+U (U = 2.4 eV on Ni), with Bader's analysis of the density", "program": "our DFT code", "known_error": "In our tests on over 100 crystals, our DFT code's and VASP's mean charges of an element differed by 0.01 e in the median, and by about 0.3 e at most, in perchlorates, where our DFT code's match a calculation with all the electrons."}, "notes": ["A Bader charge is not an oxidation state: in a salt it's usually smaller, and in an alloy it also counts how the atoms share the space.", "Our own script averages the atoms' charges, and gives any maximum of the density on a bond between two like atoms of a non-metal or metalloid to those atoms.", "The remaining notes are on the crystal's structure and ground state.", "In our tests on oxides of divalent Mn or Ni, the gap in r²SCAN with a U was mostly too narrow, by up to 1.8 eV.", "r²SCAN+U can choose the wrong magnetic order, or give one to a crystal that really has none."], "structure": {"cell": {"a": 4.929, "c": 13.74}, "sites": [["Ni", "6c", 0, 0, 0.1448], ["Ge", "6c", 0, 0, 0.3468], ["O", "18f", 0.0185, 0.3735, 0.9231]], "relaxed_in": "r²SCAN+U (U = 2.4 eV on Ni)", "starting_structure": "a calculated one from the Alexandria database"}, "values": {"mean_charges_e": {"Ni": 1.36, "Ge": 2.52, "O": -1.29}, "mean_basin_volumes_Å3": {"Ni": 8.8, "Ge": 6.2, "O": 11.1}}, "ground_state": {"method": "r²SCAN+U", "program": "our DFT code", "energy_above_hull_meV_per_atom": 25, "magnetic_order": "antiferromagnetic"}, "run_times": {"this_property": ["Our DFT code, r²SCAN+U single point with Bader charges (20 atoms, 256 k-points, spin-polarised): 26 s on 16 vCPUs (AMD EPYC)."]}}